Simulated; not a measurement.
{"formula": "K2TiW3O12", "space_group": "R-3m", "property": "electric field gradients and quadrupole couplings", "method": {"name": "r²SCAN", "program": "dft", "known_error": "In our tests on 74 crystals, 83 quadrupole couplings of various elements lay typically 10% from the measured ones, and within 25% four times in five, though small ones can be far off."}, "notes": ["The gradients are for atoms at rest. Vzz is the tensor's principal value of largest size. A coupling is the size of eQVzz/h, for the isotope's tabulated quadrupole moment Q (Stone, IAEA, INDC(NDS)-0833, 2021). A site's number counts its element's sites in the structure's order.", "Spin–orbit coupling is left out, which can move the gradients at and beside W. In our tests it moved some heavy elements' by next to nothing, and Bi's in Bi₂Se₃ by over half.", "We haven't compared a gradient at W with measurement, so the known error doesn't cover it.", "The remaining notes are on the crystal's structure and ground state.", "The gap in r²SCAN is typically 20 to 30% too narrow, by our tests.", "With spin–orbit coupling a gap in r²SCAN is usually too narrow, so it needn't be nearer the real one than the gap without."], "caution": "Some of these results are doubtful; see the notes after them.", "values": {"sites": {"K": {"Vzz_1e21_V_per_m2": 0.056, "asymmetry": 0.0, "isotope": "39K", "quadrupole_coupling_size_MHz": 0.082, "highest_NQR_line_MHz": 0.041}, "Ti": {"Vzz_1e21_V_per_m2": -0.65, "asymmetry": 0.0, "Vzz_axis": "along c", "isotope": "49Ti", "quadrupole_coupling_size_MHz": 3.89, "highest_NQR_line_MHz": 0.834}, "W": {"Vzz_1e21_V_per_m2": -27.6, "asymmetry": 0.34}, "O1": {"Vzz_1e21_V_per_m2": -3.38, "asymmetry": 0.78, "isotope": "17O", "quadrupole_coupling_size_MHz": 2.09, "highest_NQR_line_MHz": 0.574}, "O2": {"Vzz_1e21_V_per_m2": 0.97, "asymmetry": 0.8, "isotope": "17O", "quadrupole_coupling_size_MHz": 0.598, "highest_NQR_line_MHz": 0.164}}}, "structure": {"cell": {"a": 7.263, "c": 17.575}, "sites": [["K", "6c", 0, 0, 0.3512], ["Ti", "3a", 0, 0, 0], ["W", "9d", 0.5, 0, 0.5], ["O", "18h", 0.1231, 0.8769, 0.1887], ["O", "18h", 0.1255, 0.8745, 0.9356]], "relaxed_in": "r²SCAN", "starting_structure": "a calculated one from the Alexandria database"}, "ground_state": {"method": "r²SCAN", "program": "dft", "energy_above_hull_meV_per_atom": 26, "magnetic_order": "none"}, "notes_on_the_results": {"notes": ["Where the asymmetry is near 1, Vzz's sign and axis say little."]}, "run_times": {"this_property": ["r²SCAN single point with electric field gradients (18 atoms, 5×5×5 k-mesh): 19 s on 4 vCPUs (Intel Xeon)."]}}